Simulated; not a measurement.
{"formula": "BaMg2Pt3", "space_group": "P6/mmm", "property": "orbital make-up of the electronic states", "method": {"name": "r²SCAN, with Löwdin's projections of the states", "program": "our DFT code", "known_error": "In our tests on 61 crystals, our DFT code and VASP agreed within 0.05 eV on a centre and 1 point on a share nine times in ten, but another choice of orbitals often changes a share by 10 to 60% of itself, and typically moves a centre by 0.1 eV, or by 0.3 for an early metal's d and 0.7 for a metal's p."}, "notes": ["Our DFT code projects the states on free atoms' orbitals, made orthogonal by Löwdin's method, and our own script averages over energy, so counts and shares are approximate.", "A shell's centre is the mean energy of the middle 80% of its filled states, over all its element's atoms, and its marks are the means around their 10% and 90% points. Its count includes its share of the bonds, so a formally empty shell has one too.", "Energies are from the Fermi level, and states are counted down to −12 eV, or −17 for Ba 5p. A shell may have gaps between its marks, so its centre is a mean and needn't be a level. Weight in a distant band can pull a mark far out, and the centre too.", "Densities of states are of both spins, and are converged to about 5%, except beside narrow peaks and in dips. Those at the Fermi level are averaged over about 0.1 eV, so beside a steep edge they take in its tail.", "The empty d shell of Ba is projected on for the shares, and not for the counts.", "The d shell of Ba is wide enough to take in part of the neighbours' states, so its weight at the Fermi level can be too high.", "These states are calculated without spin–orbit coupling, which would split Ba 5p and Pt 5d."], "caution": "Some of these results are doubtful; see the notes after them.", "values": {"filled_shells": {"Ba 5p": {"electrons_per_atom": 6.0, "centre_eV": -13.57, "lower_mark_eV": -13.7, "upper_mark_eV": -12.9}, "Pt 5d": {"electrons_per_atom": 9.4, "centre_eV": -3.07, "lower_mark_eV": -4.6, "upper_mark_eV": -1.7}}, "states_at_the_fermi_level_per_eV_per_atom": 0.38, "mean_states_per_eV_per_atom_in_ranges_from_the_fermi_level": {"−1.5 to 0 eV": 0.36, "−0.3 to 0 eV": 0.39, "0 to 0.3 eV": 0.37, "0 to 1.5 eV": 0.39}, "shares_at_the_fermi_level_percent": {"Pt 5d": 28, "Ba 5d": 22, "the rest": 50}, "states_at_the_fermi_level_per_eV_per_atom_of_its_element": {"Ba 5d": 0.49, "Pt 5d": 0.21}}, "structure": {"cell": {"a": 5.796, "c": 4.152}, "sites": [["Ba", "1a", 0, 0, 0], ["Mg", "2c", "1/3", "2/3", 0], ["Pt", "3g", 0.5, 0, 0.5]], "relaxed_in": "r²SCAN", "starting_structure": "a calculated one from the Alexandria database"}, "ground_state": {"method": "r²SCAN", "program": "our DFT code", "energy_above_hull_meV_per_atom": 98, "magnetic_order": "none"}, "notes_on_the_results": {"notes": ["Within 1.5 eV of the Fermi level the density of states, per eV and atom and averaged over about 0.1 eV, is highest (0.64) at the lower end of that range. Within 1.5 eV of the Fermi level it is lowest (0.26) at −0.90 eV.", "The rest of the states lies in shells that aren't named, such as most elements' outer s, or in no orbital, as between the atoms. At the Fermi level it is so large that the named shells are a poor description. Most metals' empty p shells aren't projected on, so their neighbours' counts and shares take in part of that weight."]}, "run_times": {"this_property": ["Our DFT code, r²SCAN single point with density of states, 2 runs (6 atoms, 441 k-points, 2,704-point k-mesh for the density of states): 36 to 59 s each on 4 vCPUs (Intel Xeon).", "Of these, the runs added for the analysis of the shells (methods run: r²SCAN) used 3.9 vCPU-minutes.", "Of these, the runs added for the analysis of the Fermi level (methods run: r²SCAN) used 2.4 vCPU-minutes.", "A calculation may also rest on runs that weren't added for it."]}}